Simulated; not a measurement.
{"formula": "ScFe6Zn6", "space_group": "Immm", "property": "magnetic ground state among collinear orders", "method": {"name": "r²SCAN", "program": "dft", "known_error": "On metals of V to Ni other than oxides and halides in our tests, it told rightly whether a magnet has a net moment or is an antiferromagnet in 82 of 96, made strong magnets' net moments 14% too large on average, and gave moments to 13 of 22 that have no magnetic order. Its competing phases and elements may have used any of our builds. Put on one zero, their energies agreed within 0.13 meV per atom in nine of ten, but about one magnetic run in fifty ended in another state."}, "notes": ["The moments are spins alone, and a site's is that within a sphere whose radius is about 0.4 of its atom's shortest bond.", "A label such as Fe1 counts that element's sites, in the structure's order.", "Moments that are too large can reverse the polarisation's sign, as they do in iron.", "r²SCAN puts the magnetic metals Cr, Fe and Co too low in energy beside many of their compounds, so one that has been made can seem unstable, most of all where that element is among its competing phases.", "In our tests r²SCAN made most magnetic metals' net moments too large, a few by over half. A weak moment can be several times too large, and even a large one may not be real."], "caution": "Some of these results are doubtful; see the notes after them.", "values": {"magnetic_order": "ferrimagnetic", "kind_of_order_is_decided_in_this_method": false, "net_moment_μB_per_formula_unit": 13.41, "magnetisation_T": 0.87, "site_moments_μB": {"Sc": -0.51, "Fe1": 2.71, "Fe2": 2.53, "Zn1": -0.07, "Zn2": -0.07, "Zn3": -0.07}, "spin_polarisation_at_fermi_level_percent": -58, "list_of_orders": [{"order": "parallel spins on Fe1 and Fe2 with Sc opposed", "energy_meV_per_magnetic_atom": 0}, {"order": "spins opposed in none of the Fe2–Fe2 pairs at 2.43 Å, none of the Fe1–Fe2 pairs at 2.47 Å and all of the Fe1–Fe1 pairs at 3.81 Å", "energy_meV_per_magnetic_atom": 4.2}, {"order": "spins opposed in none of the Fe2–Fe2 pairs at 2.43 Å, 1/4 of the Fe1–Fe2 pairs at 2.47 Å and none of the Fe1–Fe1 pairs at 3.81 Å", "energy_meV_per_magnetic_atom": 38}, {"order": "spins opposed in all of the Fe2–Fe2 pairs at 2.43 Å, half of the Fe1–Fe2 pairs at 2.47 Å and none of the Fe1–Fe1 pairs at 3.81 Å", "energy_meV_per_magnetic_atom": 210}]}, "structure": {"cell": {"a": 4.868, "b": 8.531, "c": 8.613}, "sites": [["Sc", "2a", 0, 0, 0], ["Fe", "4j", 0.5, 0, 0.2214], ["Fe", "8k", 0.25, 0.25, 0.25], ["Zn", "4g", 0, 0.3477, 0], ["Zn", "4h", 0, 0.2952, 0.5], ["Zn", "4i", 0, 0, 0.3376]], "relaxed_in": "r²SCAN", "starting_structure": "a calculated one from the Alexandria database"}, "ground_state": {"method": "r²SCAN", "program": "dft", "energy_above_hull_meV_per_atom": 128}, "notes_on_the_results": {"notes": ["By their coarse meshes of k-points, the list's energies can be several meV off.", "The polarisation is averaged over about 0.1 eV, and is negative since it favours the minority spin.", "The magnetic order is undecided, since the lowest states are too close to rank with confidence. One of them has opposed spins and no net moment, and the values are for another.", "This is the lowest state found from 22 collinear starts. The list's distances and energies, per Fe, are from rougher runs with fewer k-points, on the structure relaxed from parallel spins. With the two compared states relaxed and with the full k-points, the best other state whose large spins aren't parallel lies 0.3 meV per Fe higher. The list leaves out further states, from +87 up."]}}